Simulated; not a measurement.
{"formula": "Sr2CuZnO2Se2", "space_group": "P3m1", "property": "plasma frequency and Fermi velocity", "method": {"name": "r²SCAN", "program": "The DFT code and BoltzTraP2 26.3.1", "known_error": "In our tests on 28 metals, its plasma frequencies missed the measured ones by 13% in the median and were mostly too high, most of all in the magnets Fe and FeSn, at 1.7 and 2.6 times the measured."}, "notes": ["BoltzTraP2 interpolated the bands from 362 irreducible k-points. The sums over the Fermi surface are at 300 K, without spin–orbit coupling. The plasma frequency is Drude's, unscreened. All electrons are taken to have one mean free path λ, which isn't calculated. Correlations that make electrons heavier are left out.", "These are the figures of the magnetic order that is given, and can change much with that order.", "The remaining notes are on the crystal's structure and ground state.", "r²SCAN binds monovalent Cu in oxides too weakly against divalent Cu and the metal, by about 0.1 eV for each Cu atom in our test against measurement. So it makes Cu₂O unstable against CuO and Cu, though the real one is stable."], "caution": "Some of these results are doubtful; see the notes after them.", "structure": {"cell": {"a": 4.001, "c": 11.68}, "sites": [["Sr", "1a", 0, 0, 0], ["Sr", "1b", "1/3", "2/3", 0.4915], ["Cu", "1c", "2/3", "1/3", 0.219], ["Zn", "1c", "2/3", "1/3", 0.7139], ["O", "1c", "2/3", "1/3", 0.057], ["O", "1c", "2/3", "1/3", 0.5519], ["Se", "1a", 0, 0, 0.2851], ["Se", "1b", "1/3", "2/3", 0.7942]], "relaxed_in": "r²SCAN", "starting_structure": "a calculated one from the Open Quantum Materials Database"}, "values": {"plasma_frequency_eV": 1.81, "rms_fermi_velocity_1e5_m_per_s": 2.84, "resistivity_times_mean_free_path_1e-16_ohm_m2": 45.2, "lowest_plasma_frequency_eV": 0.12, "highest_plasma_frequency_eV": 2.21, "resistivity_times_mean_free_path_along_best_axis_1e-16_ohm_m2": 30.2, "resistivity_times_mean_free_path_along_worst_axis_1e-16_ohm_m2": null, "spin_polarisation_of_current_percent": -45}, "ground_state": {"method": "r²SCAN", "program": "dft", "energy_above_hull_meV_per_atom": 53, "magnetic_order": "ferromagnetic", "kind_of_order_is_decided_in_this_method": false}, "notes_on_the_results": {"notes": ["The plasma frequency is 2.21 eV in the ab plane and 0.12 along c, with a root mean square of 1.81.", "The resistivity times λ is 30.2 × 10⁻¹⁶ Ω m² in the ab plane and 6500 along c, with a harmonic mean of 45.2. A product of over 999 isn't given as a value, since it is only rough, and the k-mesh's noise can make it far too low.", "The mean plasma frequency is 0.94 eV for the majority spin and 1.54 eV for the minority spin, which add in squares. In these sums the two spins have 0.08 and 0.23 states per eV and atom, with root-mean-square velocities of 2.87 and 2.83 × 10⁵ m/s. With one relaxation time, the current's spin polarisation is 45%, in favour of the minority spin.", "A plasma frequency under 0.2 eV may be mostly the k-mesh's noise.", "The remaining notes are on the crystal's structure and ground state.", "The magnetic order is undecided, since the lowest states are too close to rank with confidence. DFT often gives a metal weak moments that the real one lacks, so this one's may not be real."]}, "run_times": {"this_property": ["r²SCAN single point with band energies, 5 runs (8 atoms, 576 k-points, spin-polarised): from 23 s (bands at 69 k-points) to 41 s (bands at 320 k-points) on 16 vCPUs (AMD EPYC), summing to 2.7 min.", "BoltzTraP2, band interpolation and Boltzmann transport, 3 runs (8 atoms, 10 bands): from 5 s (162 irreducible k-points) to 6 s (69 irreducible k-points) on 4 vCPUs (AMD EPYC), summing to 16 s.", "Together these used 45 vCPU-minutes."]}}